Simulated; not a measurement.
{"formula": "Li2CeP2", "space_group": "P-3m1", "property": "orbital make-up of the electronic states", "method": {"name": "r²SCAN, with Löwdin's projections of the states", "program": "our DFT code", "known_error": "In our tests on 61 crystals, our DFT code and VASP agreed within 0.05 eV on a centre and 1 point on a share nine times in ten, but another choice of orbitals often changes a share by 10 to 60% of itself, and typically moves a centre by 0.1 eV, or by 0.3 for an early metal's d and 0.7 for a metal's p."}, "notes": ["Our DFT code projects the states on free atoms' orbitals, made orthogonal by Löwdin's method, and our own script averages over energy, so counts and shares are approximate.", "A shell's centre is the mean energy of the middle 80% of its filled states, over all its element's atoms, and its marks are the means around their 10% and 90% points. Its count includes its share of the bonds, so a formally empty shell has one too.", "Energies are from the valence-band top, and states are counted down to −12 eV, or −17 for Ce 5d and P 3p. A shell may have gaps between its marks, so its centre is a mean and needn't be a level. Weight in a distant band can pull a mark far out, and the centre too.", "The shares of the highest filled and the lowest empty state are means over any states that are degenerate with them. Those within 0.3 eV can differ, since a flatter band nearby can outweigh that state.", "The rest of the states lies in shells that aren't named, such as most elements' outer s, or in no orbital, as between the atoms. Most metals' empty p shells aren't projected on, so their neighbours' counts and shares take in part of that weight.", "The d shell of Ce is wide enough to take in part of the neighbours' states, so its weight in the filled states can be too high.", "These states are calculated without spin–orbit coupling, which would split Ce 4f.", "The remaining notes are on the crystal's structure and ground state.", "r²SCAN leaves the 4f electron of trivalent Ce at the Fermi level, which can make an insulator a metal. A partly filled 4f shell has several states in r²SCAN, and a calculation can end in one that is up to 0.1 eV per atom above the lowest."], "caution": "The crystal's structure or ground state is in some doubt; see the notes after the results.", "structure": {"cell": {"a": 4.152, "c": 6.656}, "sites": [["Li", "2d", "1/3", "2/3", 0.3787], ["Ce", "1a", 0, 0, 0], ["P", "2d", "1/3", "2/3", 0.7687]], "relaxed_in": "r²SCAN", "starting_structure": "a calculated one from the Materials Project"}, "values": {"filled_shells": {"Ce 5d": {"electrons_per_atom": 2.3, "centre_eV": null, "lower_mark_eV": null, "upper_mark_eV": -0.8}, "Ce 4f": {"electrons_per_atom": 1.0, "centre_eV": -0.44, "lower_mark_eV": -1.4, "upper_mark_eV": -0.1}, "P 3p": {"electrons_per_atom": 4.1, "centre_eV": -1.2, "lower_mark_eV": -2.3, "upper_mark_eV": -0.3}}, "shares_within_0.3_eV_of_the_valence_band_top_percent": {"P 3p": 64, "Ce 4f": 29, "Ce 5d": 4, "the rest": 3}, "shares_within_0.3_eV_of_the_conduction_band_bottom_percent": {"Ce 4f": 97, "Ce 5d": 1, "P 3p": 1, "the rest": 1}, "shares_of_the_highest_filled_state_percent": {"P 3p": 50, "Ce 4f": 49, "the rest": 1}, "shares_of_the_lowest_empty_state_percent": {"Ce 4f": 99, "the rest": 1}}, "ground_state": {"method": "r²SCAN", "program": "our DFT code", "energy_above_hull_meV_per_atom": 10, "magnetic_order": "none"}, "notes_on_the_results": {"notes": ["Part of Ce 5d lies far down, among the s bands, which pull its lower mark down to −8.6 eV, and can pull its centre too, which comes out at −2.29 eV, so neither is given as a value.", "The remaining notes are on the crystal's structure and ground state.", "At its size, the gap in r²SCAN is typically 20 to 40% too narrow, by our tests, and can be under half the real one.", "Its Ce comes out tetravalent, with no moment, which is doubtful in a compound without N, O, F or Cl: in our tests Ce was trivalent in all 30 such compounds that had a gap and a measured structure, though most of their formulas ask for that. So the real crystal, if it exists, may have moments on Ce, and then a narrower gap or none, whatever the method's usual error."]}, "run_times": {"this_property": ["Our DFT code, r²SCAN single point with density of states (5 atoms, 320 k-points, 2,304-point k-mesh for the density of states): 15 s on 4 vCPUs (AMD EPYC)."]}}